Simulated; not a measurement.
{"formula": "C21H19N3O4", "space_group": "P1", "property": "refractive index and optical absorption", "method": {"name": "r²SCAN+rVV10 by independent particles, moved to HSE06's gap, without excitons, local fields, phonons or spin–orbit coupling", "program": "dft", "known_error": "In our tests on three crystals of molecules or rare-gas atoms the refractive index was 6 to 9% too high, partly because their relaxed cells are denser than the measured ones."}, "notes": ["Local fields, which are strong in a molecule or a molecular ion, would lower the index most along its bonds, and can halve the birefringence, though they hardly changed a carbonate's.", "The onsets rest on HSE06's gap, which is too narrow in such crystals, and leave out excitons, which lower a real edge and so take back much of that error, or reverse it. In our two tests, that gap lay 0.3 and 0.4 eV above the measured edge of absorption.", "Coordinates of k are in the reciprocal axes of the conventional cell.", "The remaining notes are on the crystal's structure and ground state.", "In a crystal of molecules, the gap in r²SCAN+rVV10 was typically 35 to 45% narrower than by G₀W₀ in our tests."], "values": {"refractive_index_at_long_wavelengths": 1.79, "electronic_permittivity": 3.2, "refractive_index_at_589_nm": 1.84, "refractive_index_at_589_nm_by_polarisation": {"at 32° from c": 1.62, "at 32° from a": 1.86, "at 43° from b": 2.03}, "birefringence_at_long_wavelengths": 0.356, "birefringence_at_589_nm": 0.411, "abbe_number": 19, "onset_of_direct_absorption_at_1_per_μm_eV": 4.03, "onset_above_band_gap_eV": 0.02, "onset_of_direct_absorption_at_10_per_μm_eV": 4.06, "direct_absorption_at_589_nm_per_μm": 0, "efficiency_of_an_ideal_solar_cell_0.5_μm_thick_by_direct_absorption_percent": 0.0}, "structure": {"cell": {"a": 5.069, "b": 8.115, "c": 11.326, "alpha": 71.83, "beta": 87.27, "gamma": 76.86}, "sites": [["C", "1a", 0, 0, 0], ["C", "1a", -0.0132, 0.1795, 0.2951], ["C", "1a", 0.0387, 0.8182, 0.0614], ["C", "1a", 0.0246, -0.0023, 0.3522], ["C", "1a", 0.1749, 0.2475, 0.2112], ["C", "1a", 0.2486, 0.8843, 0.3237], ["C", "1a", 0.3257, 0.5003, 0.8358], ["C", "1a", 0.3404, 0.975, 0.7223], ["C", "1a", 0.4087, 0.1324, 0.1894], ["C", "1a", 0.4449, 0.9499, 0.2452], ["C", "1a", 0.4616, 0.5937, 0.4471], ["C", "1a", 0.5028, 0.4115, 0.4662], ["C", "1a", 0.6217, 0.6549, 0.5128], ["C", "1a", 0.6423, 0.9876, 0.8723], ["C", "1a", 0.6735, 0.8072, 0.9355], ["C", "1a", 0.7098, 0.2989, 0.5481], ["C", "1a", 0.8047, 0.0846, 0.9061], ["C", "1a", 0.8222, 0.5301, 0.5924], ["C", "1a", 0.8719, 0.7229, 0.0296], ["C", "1a", 0.885, 0.5317, 0.0962], ["C", "1a", 0.99, 0.5939, 0.6676], ["H", "1a", 0.1261, 0.0759, 0.0251], ["H", "1a", 0.1916, 0.7534, 0.1348], ["H", "1a", 0.1877, 0.3377, 0.7467], ["H", "1a", 0.2108, 0.613, 0.863], ["H", "1a", 0.1967, 0.9109, 0.784], ["H", "1a", 0.2314, 0.0698, 0.6396], ["H", "1a", 0.2986, 0.4814, 0.1218], ["H", "1a", 0.3766, 0.3841, 0.9179], ["H", "1a", 0.3755, 0.3609, 0.4181], ["H", "1a", 0.5138, 0.5335, 0.7943], ["H", "1a", 0.4997, 0.8763, 0.698], ["H", "1a", 0.5599, 0.1854, 0.1277], ["H", "1a", 0.5474, 0.7294, 0.9135], ["H", "1a", 0.6221, 0.8599, 0.2251], ["H", "1a", 0.5902, 0.794, 0.5052], ["H", "1a", 0.7498, 0.156, 0.5649], ["H", "1a", 0.7813, 0.2243, 0.855], ["H", "1a", 0.8098, 0.2692, 0.3141], ["H", "1a", 0.8822, 0.9424, 0.4183], ["O", "1a", 0.2588, 0.7024, 0.3671], ["O", "1a", 0.4596, 0.0785, 0.7779], ["O", "1a", 0.6823, 0.469, 0.1027], ["O", "1a", 0.9604, 0.7537, 0.6551], ["N", "1a", 0.13, 0.4316, 0.1477], ["N", "1a", 0.1617, 0.4635, 0.7506], ["N", "1a", 0.87, 0.3551, 0.61]], "relaxed_in": "r²SCAN+rVV10", "starting_structure": "a measured one from the Crystallography Open Database"}, "ground_state": {"method": "r²SCAN+rVV10", "program": "dft", "energy_above_hull_meV_per_atom": 208, "magnetic_order": "none"}, "notes_on_the_results": {"notes": ["Every transition is moved up by 0.80 eV, which makes the least direct gap 4.03 eV, as in HSE06. That is also its band gap, to within 0.02 eV.", "The transition across r²SCAN+rVV10's least direct gap, at a point near k = (0.45, 0.63, 0.46), is weak: its Kane energy 2|p|²/m is 0.46 eV, as a mean over polarisations. The first transition at that point whose mean Kane energy is 1 eV or more lies 1.50 eV higher. But absorption is strong just above that gap, so the transition across the least direct gap doesn't describe the edge.", "Some polarisation reaches 1 per μm at 4.03 eV, and at 4.24 eV all of them do, a spread of 0.21 eV. The first polarisation lies at 23° from b and the last at 14° from c, 84° apart.", "Up to 11 eV, the mean ε₂, smoothed by 0.1 eV, has peaks of 2.7 at 4.4 eV, 5.2 at 5.6 eV and 1.2 at 7.8 eV."]}, "run_times": {"this_property": ["HSE06 single point with band energies (47 atoms, 18 k-points, bands at 8 k-points): 55 s on 16 vCPUs (Intel Xeon).", "r²SCAN+rVV10 single point with independent-particle optics (47 atoms, 48 k-points, 24-point k-mesh for the optics, 180 bands, k·p interpolation between the k-points): 69 s on 16 vCPUs (Intel Xeon).", "r²SCAN+rVV10 single point with independent-particle optics (47 atoms, 48 k-points, 1 k-point for the optics, 65 empty bands): 52 s on 16 vCPUs (Intel Xeon).", "Together these used 47 vCPU-minutes."]}}